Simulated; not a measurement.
{"formula": "NaZnP", "space_group": "P4/nmm", "property": "point defect", "of": {"defect": "P vacancy"}, "method": {"name": "HSE06 supercell at one k-point, with the atoms held where r²SCAN left them after a search in PBEsol, and corrected for its size", "program": "VASP 6.6.1, with our DFT code for the band gap and the permittivities, and pydefect 0.10.1 for the correction", "known_error": "Seven anion vacancies' levels were 0.5 eV from measured ones on average."}, "notes": ["Charges from +3 to −1 were calculated, in a supercell of 48 atoms whose images lie 10.6 Å apart. There, at one mean-value k-point, away from Γ, VASP relaxed eleven defect structures with PBEsol, and then, with r²SCAN, the best at each charge that the defect held. A relaxation stops, often at its first step in the second functional, once it is predicted to gain under 4 meV more in the first or 8 meV in the second, and that gain is counted. One that runs out of steps may have up to 50 meV left. The size correction (after Kumagai and Oba) uses a static permittivity of 10.8 to 18.2 by axis.", "The remaining notes are on the crystal's structure and ground state.", "A real form can lie above another if it is made at high pressure or temperature. DFT can also misrank two forms, as r²SCAN puts rutile above anatase, and hcp Co above bcc.", "The gap in r²SCAN is typically 20 to 30% too narrow, by our tests."], "caution": "Some of these results are doubtful; see the notes after them.", "structure": {"origin_choice": 2, "cell": {"a": 4.03, "c": 6.864}, "sites": [["Na", "2c", 0.25, 0.25, 0.3552], ["Zn", "2a", 0.75, 0.25, 0], ["P", "2c", 0.25, 0.25, 0.7886]], "relaxed_in": "r²SCAN", "starting_structure": "a calculated one from the Materials Project"}, "values": {"host_band_gap_eV": 1.77, "stable_charges": [1, 0, -1], "further_charges_may_be_stable": true, "transition_levels": [{"charges": "+1/0", "above_valence_band_eV": 1.3, "below_conduction_band_eV": 0.47}, {"charges": "0/-1", "above_valence_band_eV": 1.39, "below_conduction_band_eV": 0.38}]}, "ground_state": {"method": "r²SCAN", "program": "our DFT code", "energy_above_hull_meV_per_atom": 21, "magnetic_order": "none"}, "notes_on_the_results": {"notes": ["VASP then ran HSE06 on five of the defect's structures and on the perfect cell, with the atoms held. Those are the states that were stable in r²SCAN or might become so, and the hybrid hasn't tested any other charge. The valence-band top is the perfect cell's highest level, moved by r²SCAN's step from its k-point to the true top, and the gap of 1.8 eV is HSE06's by our DFT code.", "As the Fermi level rises through the gap, the defect's charge goes from +1 to 0, then −1. (+1/0) lies 1.30 eV above the valence-band top and 0.47 eV below the conduction-band bottom. (0/−1) lies 1.39 eV above the valence-band top and 0.38 eV below the conduction-band bottom.", "Counting from the valence-band top, the study from r²SCAN's energies, in the same gap, has (+1/0) at 1.22 eV; (0/−1) at 1.35 eV.", "At a charge of +1, its 4 nearest Zn (at first 2.48 Å away) move about 0.05 Å inwards, and its 5 nearest Na (at first 2.97 to 3.02 Å away) move about 0.1 Å outwards. At a charge of 0, with one unpaired electron and 64% of the atoms' spin on four Zn and two P, its 4 nearest Zn (at first 2.48 Å away) move about 0.15 Å inwards, and its 5 nearest Na (at first 2.97 to 3.02 Å away) move about 0.1 Å outwards. At a charge of −1, its 4 nearest Zn (at first 2.48 Å away) move about 0.2 Å inwards, and its 5 nearest Na (at first 2.97 to 3.02 Å away) move about 0.05 Å outwards.", "The study in r²SCAN has these doubts, which the hybrid hasn't tested. With the Fermi level at the conduction-band bottom, Zn on P's site and a distant vacancy of Zn together cost 1.8 eV less, so there this vacancy may turn into such a pair.", "The charge 0 is stable by only 0.04 eV, which is within this method's error, so it may not be stable at all.", "The remaining notes are on the crystal's structure and ground state.", "The crystal lies 21 meV per atom above another structure of this formula, one built by analogy with a form of KZnP, in space group P6_3/mmc."]}, "run_times": {"this_property": ["Our DFT code, r²SCAN single point (6 atoms, 96 k-points): 4 s on 4 vCPUs (AMD EPYC).", "Our DFT code, HSE06 single point with band energies (6 atoms, 128 k-points, bands at 3 k-points): 28 s on 16 vCPUs (AMD EPYC).", "Our DFT code, r²SCAN single point with band energies (6 atoms, 245 k-points, bands at 4 k-points): 4 s on 4 vCPUs (AMD EPYC).", "Our DFT code, r²SCAN DFPT Γ-point phonons, permittivity and Born charges with their ground state (6 atoms, 192 k-points, 1,352-point k-mesh for the density and further k-points of its own for the field's response): 36 s on 16 vCPUs (Intel Xeon).", "pydefect, finite-size charge corrections, 16 runs: 2 to 3 s each on 4 vCPUs, summing to 36 s.", "Its runs, timed or not, include those on the perfect crystal, and the semilocal search for the defect's structures."]}}